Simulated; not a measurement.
{"formula": "MgGeS3", "space_group": "P2_1/c", "property": "effective masses", "method": {"name": "r²SCAN+rVV10 without spin–orbit coupling or phonons, as the bare bands' conductivity masses, averaged over each edge's carriers at 300 K", "program": "The DFT code and BoltzTraP2 26.3.1", "known_error": "In our tests against HSE06 with spin–orbit coupling, r²SCAN's mean masses were 8% off for the electrons of 12 semiconductors and 13% off for the holes of nine, which were mostly too light."}, "notes": ["The layers lie in the bc plane.", "A carrier's mass is the harmonic mean over directions.", "The distance to the next band is the least at one k-point, among the states within 0.1 eV of the edge.", "The remaining notes are on the crystal's structure and ground state.", "The gap in r²SCAN+rVV10 is typically 20 to 30% too narrow, by our tests."], "values": {"electron_mass_mₑ": 0.46, "electron_masses_by_direction_mₑ": {"at 2° from c": 0.25, "across that direction": 0.78}, "electron_mass_within_layers_mₑ": 0.38, "electron_density_of_states_mass_mₑ": 0.48, "effective_density_of_conduction_states_at_300_K_per_cm3": 8.3e+18, "conduction_bottom_at": "Γ", "distance_to_the_next_conduction_band_eV": 0.07, "hole_mass_mₑ": 1.4, "hole_masses_by_direction_mₑ": {"along c": 0.65, "along b": 2.0, "normal to the bc plane": 26}, "hole_mass_within_layers_mₑ": 0.98, "hole_density_of_states_mass_mₑ": 2.2, "effective_density_of_valence_states_at_300_K_per_cm3": 8.2e+19, "valence_top_at": "Γ", "distance_to_the_next_valence_band_eV": 0.18}, "structure": {"cell": {"a": 8.543, "b": 8.462, "c": 6.748, "beta": 94.49}, "sites": [["Mg", "4e", 0.0215, 0.0746, 0.2241], ["Ge", "4e", 0.304, 0.6955, 0.4908], ["S", "4e", 0.082, 0.664, 0.9496], ["S", "4e", 0.2145, 0.0494, 0.9683], ["S", "4e", 0.4642, 0.751, 0.7555]], "relaxed_in": "r²SCAN+rVV10", "starting_structure": "a calculated one from the Open Quantum Materials Database"}, "ground_state": {"method": "r²SCAN+rVV10", "program": "dft", "energy_above_hull_meV_per_atom": 83, "magnetic_order": "none"}, "run_times": {"this_property": ["r²SCAN+rVV10 single point with band energies, 6 runs (20 atoms, 24 k-points): from 13 s (bands at 40 k-points) to 38 s (bands at 320 k-points) on 16 vCPUs (AMD EPYC), summing to 2.8 min.", "BoltzTraP2, band interpolation and Boltzmann transport (20 atoms, 10 bands, 646 irreducible k-points): 20 s on 4 vCPUs (Intel Xeon).", "Together these used 46 vCPU-minutes."]}}